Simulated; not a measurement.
{"formula": "Ni5Si2", "space_group": "C2/c", "property": "relaxed structure and formation energy", "method": {"name": "r²SCAN", "program": "dft", "known_error": "On alloys and other crystals with few anions or none in our tests, it missed measured formation enthalpies by 0.05 eV per atom and volumes by 1.5% on average. Its competing phases and elements may have used any of our builds. Put on one zero, their energies agreed within 0.13 meV per atom in nine of ten, but about one magnetic run in fifty ended in another state."}, "notes": ["A learned potential took the relaxation's first steps, and DFT finished it. No distortion of lower symmetry was looked for, except any that an order of spins or orbitals brings, so the crystal may be unstable against one.", "The hull is built from a list of measured and predicted phases of these elements, in the same method. Most of those were relaxed by a learned potential and then loosely by DFT, which in a few left the potential's cell as it was.", "In our tests the cohesive energies of 22 transition metals missed by 0.4 eV per atom on average, and a compound carries its elements' errors in proportion.", "The states at the Fermi level are averaged over about 0.1 eV.", "A label such as Ni1 counts that element's sites, in the structure's order.", "The formation energy is relative to ferromagnetic fcc Ni and diamond Si."], "structure": {"cell": {"a": 11.583, "b": 4.108, "c": 6.47, "beta": 97.43}, "sites": [["Ni", "4e", 0, 0.2098, 0.25], ["Ni", "8f", 0.1081, 0.3129, 0.9379], ["Ni", "8f", 0.212, 0.1745, 0.3139], ["Si", "8f", 0.0989, 0.196, 0.592]], "relaxed_in": "r²SCAN", "before_relaxation": {"source": "a calculated one from the Alexandria database", "space_group": "C2/c", "cell": {"a": 11.649, "b": 4.186, "c": 6.527, "beta": 97.4}, "sites": [["Ni", "4e", 0, 0.2065, 0.25], ["Ni", "8f", 0.1086, 0.319, 0.9376], ["Ni", "8f", 0.2134, 0.1657, 0.3147], ["Si", "8f", 0.0985, 0.1915, 0.5905]]}}, "values": {"formation_energy_eV_per_atom": -0.393, "energy_above_hull_meV_per_atom": 84, "cohesive_energy_eV_per_atom": 5.05, "band_gap_eV": 0.0, "states_at_fermi_level_per_eV_per_atom": 0.48, "unenhanced_sommerfeld_coefficient_mJ_per_K2_per_mol_of_atoms": 1.13, "density_g_per_cm3": 7.61, "volume_Å3_per_atom": 10.9, "magnetic_order": "none", "dimensions_of_bonding": 3, "is_polar": false, "nearest_neighbours_Å": {"Ni–Si": 2.26}, "neighbours": {"Ni1": "6 Si (2 at 2.33, 2 at 2.36 and 2 at 2.94 Å) and 8 Ni (2 at 2.44, 4 at 2.55 and 2 at 2.69 Å)", "Ni2": "4 Si at 2.26 to 2.43 Å and 8 Ni at 2.52 to 2.87 Å", "Ni3": "3 Si (1 at 2.26, 1 at 2.36 and 1 at 2.37 Å) and 9 Ni at 2.42 to 2.87 Å", "Si": "10 Ni (9 at 2.26 to 2.43 and 1 at 2.94 Å) and 1 Si at 2.92 Å"}, "lowest_mixture_of_other_formulas": [{"formula": "Ni3Si", "space_group": "Pm-3m", "share_of_atoms": 0.571, "formation_energy_eV_per_atom": -0.437, "structure_is_from": "the Materials Project"}, {"formula": "Ni2Si", "space_group": "Pnma", "share_of_atoms": 0.429, "formation_energy_eV_per_atom": -0.529, "structure_is_from": "the Materials Project"}], "energy_above_that_mixture_meV_per_atom": 84}, "measured": ["Measured on Ni5Si2 (hexagonal, P321): density 7.58 g/cm³.", "Measured on Ni5Si2 (P321): formation enthalpy -72 kcal/mol, or -0.446 eV/atom (298 K).", "Measured on Ni5Si2 (P321): formation enthalpy -302 kJ/mol, or -0.447 eV/atom (298 K).", "Measured on Ni5Si2 (P321): formation enthalpy -72 kcal/mol (298 K)."], "notes_on_the_results": {"notes": ["Another structure of this formula, one built by analogy with a form of Ni₅Ge₂, in space group P6_3cm, lies 79 meV per atom below the crystal. That structure has a formation energy of −0.472 eV per atom and 10.7 Å³ per atom, and is listed with 42 atoms in its primitive cell. On its own mesh of k-points, that structure's gap is zero in r²SCAN.", "No lower state came from starting with parallel or opposed spins."]}, "run_times": {"relaxation_and_ground_state": ["The learned potential PET-OMat, first guess at the structure, which DFT may not use (14 atoms): 10 s on 4 vCPUs (Intel Xeon).", "r²SCAN single point, 3 runs (14 atoms): from 17 s (216 k-points, light settings) to 33 s (72 k-points, spin-polarised) on 4 vCPUs (Intel Xeon), summing to 80 s.", "r²SCAN single point, 9 runs: from 10 s (14 atoms, 216 k-points, spin-polarised, light settings) to 69 s (28 atoms, 120 k-points, spin-polarised, light settings) on 16 vCPUs, summing to 4.2 min.", "r²SCAN relaxation (14 atoms, 288 k-points, 7 steps): 11 s on 16 vCPUs (AMD EPYC).", "r²SCAN single point with band energies (14 atoms, 300 k-points, bands at 424 k-points): 20 s on 16 vCPUs (AMD EPYC).", "Together these used 82 vCPU-minutes."]}}